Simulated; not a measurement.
{"material": "amorphous Al₅₄Ba₂₅Si₁₆Sr₅ oxide", "nominal_atomic_percent": {"Al": 22.22, "Ba": 10.29, "O": 58.85, "Si": 6.58, "Sr": 2.06}, "how_its_cells_were_made": "The learned potential PET-MAD-S 1.6 cooled 6 melts of about 99 atoms (starting temperature 3300 to 4200 K) at 73 to 93 K/ps, with its pressure corrected to DFT's, to 45% of their starting temperature, and then to 300 K in a few ps. VASP, in r²SCAN+rVV10 without spin, then relaxed each glass's atoms and volume at 0 K. Springs kept the hot anions from pairing. So fast a quench leaves more disorder than a real glass has, and the composition may really crystallise or unmix.", "cell": "Number 6 of 6. One cell's values scatter about the glass's.", "atoms_in_the_cell": {"Al": 22, "Ba": 10, "O": 57, "Si": 6, "Sr": 2}, "structure": {"method": "A learned potential's quench, last relaxed in r²SCAN+rVV10 by our DFT code.", "cubic_cell_side_angstrom": 11.548, "positions_angstrom": {"Al": [[5.22, 4.19, 4.03], [6.71, 5.22, 6.46], [3.83, 0.83, 1.08], [6.21, 9.7, 3.33], [9.37, 0.99, 1.04], [8.66, 6.85, 8.21], [11.19, 2.29, 5.71], [3.81, 3.96, 1.29], [3.0, 10.5, 10.63], [8.78, 9.25, 2.1], [10.78, 7.0, 5.91], [6.94, 0.01, 1.77], [0.89, 5.2, 1.27], [10.6, 9.2, 7.92], [1.45, 8.96, 8.54], [2.29, 7.07, 6.72], [6.23, 2.55, 1.51], [5.22, 8.85, 0.5], [9.54, 4.49, 6.81], [10.24, 1.96, 9.94], [0.17, 8.07, 2.93], [9.58, 4.59, 0.26]], "Ba": [[2.02, 1.23, 7.98], [10.83, 9.71, 11.3], [8.39, 6.12, 3.37], [7.4, 9.39, 6.25], [7.84, 1.84, 4.76], [5.04, 7.58, 8.86], [7.23, 3.5, 9.35], [0.71, 10.59, 4.92], [0.66, 4.93, 8.95], [3.25, 6.94, 3.58]], "O": [[2.91, 3.63, 7.77], [9.54, 10.55, 8.09], [11.2, 5.16, 0.01], [2.81, 8.43, 5.71], [8.19, 5.65, 0.0], [11.12, 7.98, 4.55], [5.36, 4.7, 7.52], [9.69, 7.91, 7.15], [5.55, 0.91, 1.12], [3.25, 2.31, 1.8], [0.55, 9.57, 7.12], [10.5, 9.08, 2.24], [4.5, 9.6, 10.67], [10.31, 2.93, 4.28], [0.36, 2.35, 9.65], [5.01, 9.13, 4.43], [4.99, 9.34, 7.03], [7.19, 6.73, 7.25], [1.64, 9.13, 2.92], [7.87, 3.89, 6.65], [6.3, 5.38, 4.75], [5.38, 3.64, 0.47], [2.15, 10.4, 9.16], [8.13, 7.59, 9.71], [3.4, 5.81, 6.22], [2.51, 7.58, 8.39], [6.22, 9.85, 1.55], [6.16, 7.47, 11.47], [3.23, 11.14, 2.21], [10.24, 0.65, 11.12], [1.91, 9.81, 0.35], [8.65, 10.93, 1.5], [0.53, 3.8, 2.35], [11.44, 8.48, 9.29], [2.38, 4.64, 0.52], [6.07, 2.91, 3.21], [10.2, 0.86, 6.25], [9.31, 3.18, 10.83], [9.44, 5.31, 8.39], [7.69, 0.31, 6.78], [3.36, 11.01, 5.56], [9.64, 5.72, 5.54], [4.16, 4.8, 2.8], [9.13, 1.59, 8.63], [6.69, 11.37, 3.54], [0.67, 6.48, 6.68], [10.63, 1.69, 2.02], [3.87, 8.57, 1.63], [7.81, 1.7, 1.44], [1.2, 1.6, 5.4], [8.58, 8.14, 0.75], [3.07, 0.64, 11.08], [0.84, 6.64, 2.24], [9.5, 4.13, 2.03], [7.75, 8.78, 3.48], [4.32, 3.48, 5.41], [10.94, 3.49, 6.92]], "Si": [[3.92, 4.36, 6.78], [10.64, 3.17, 2.72], [7.77, 7.2, 11.26], [4.03, 9.56, 5.75], [9.14, 0.47, 7.46], [2.66, 9.66, 1.79]], "Sr": [[1.14, 2.18, 0.38], [3.3, 1.51, 4.24]]}}, "density": {"method": "The volume that VASP's r²SCAN+rVV10 gave after the learned potential's quench.", "known_error": "It was 4% from the measured density (root mean square) in 45 oxide glasses and dense films.", "g_per_cm3": 3.47}, "thermal_conductivity": {"method": "Calculated by the harmonic theory of Allen and Feldman, in r²SCAN+rVV10 without spin, by our plane-wave PAW DFT code. That relaxed the cell's atoms again at its volume, to 0.003 eV/Å, and found its force constants by perturbation theory, at 500 eV and Γ. They were interpolated to 4×4×4 wavevectors, with the long-ranged forces of the Born charges. A mode's diffusivity sums its couplings to the others by the heat flux, and we gave that sum's delta function a Gaussian's standard deviation of 1.3 meV, which is four spacings of the lower half of the modes. The modes have Bose–Einstein statistics, and the structure is frozen at every temperature. Anharmonicity, the long free paths of sound waves, any electrons' heat and a film's interfaces are left out.", "known_error": "It usually reads low, and it failed its check on films. For about 55 bulk oxide glasses at room temperature, it gave a median 0.8 of the measured value, and 0.65 to 1.1 for eight in ten. About a quarter of those were measured as diffusivities, which we multiplied by our own heat capacities. For 19 oxide and nitride films the median was 0.8 too, but that range was 0.5 to 1.6, and it predicted the changes between one laboratory's films no better than assuming none. In–Zn and In–Ga–Zn oxides read 0.45 to 0.75, and no oxide of Hf or Zr could be checked. Other temperatures are nearly unchecked, and the cold values can be much lower still, as Si₃N₄'s was at 100 K.", "at_300_k_w_per_m_k": 0.634, "along_x_y_and_z_at_300_k_w_per_m_k": [0.675, 0.65, 0.578], "by_temperature_w_per_m_k": {"100 K": 0.326, "150 K": 0.444, "200 K": 0.529, "250 K": 0.589, "300 K": 0.634, "400 K": 0.693, "500 K": 0.728, "600 K": 0.749}}, "dielectric_response": {"method": "Perturbation theory in r²SCAN+rVV10 by our DFT code, on a shifted 2×2×2 mesh, with the ions' part from the harmonic modes at Γ. One soft mode can dominate that part in a cell.", "known_error": "These weren't themselves checked against measurements. In 356 oxide cells both constants were a median 2% above those of a method in VASP, whose static constant erred by about 25% against measured oxides. That one was 1.6 to 1.8 times too high for five of nine films with much La or Zr, and only 0.4 to 0.6 of the four highest measured constants, those of Nb₂O₅, SrTa₂O₆, LaLuO₃ and a bismuth borate.", "electronic_dielectric_constant": 2.61, "static_dielectric_constant": 8.1, "mean_born_charges_e": {"Al": 2.5, "Ba": 2.58, "O": -1.82, "Si": 3.02, "Sr": 2.38}}, "run_times": ["r²SCAN+rVV10 relaxation, perturbation theory with a field and Allen–Feldman sums in our DFT code (97 atoms): 724 s on 16 vCPUs (AMD EPYC)."]}